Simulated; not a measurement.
{"formula": "Sr3RhN3", "space_group": "P6_3/m", "property": "orbital make-up of the electronic states", "method": {"name": "r²SCAN, with Löwdin's projections of the states", "program": "our DFT code", "known_error": "In our tests on 61 crystals, our DFT code and VASP agreed within 0.05 eV on a centre and 1 point on a share nine times in ten, but another choice of orbitals often changes a share by 10 to 60% of itself, and typically moves a centre by 0.1 eV, or by 0.3 for an early metal's d and 0.7 for a metal's p."}, "notes": ["Our DFT code projects the states on free atoms' orbitals, made orthogonal by Löwdin's method, and our own script averages over energy, so counts and shares are approximate.", "A shell's centre is the mean energy of the middle 80% of its filled states, over all its element's atoms, and its marks are the means around their 10% and 90% points. Its count includes its share of the bonds, so a formally empty shell has one too.", "What a shell has below the lowest energy that is counted, as in the 2s bands of N, O and F, is left out, so its count can be short.", "Energies are from the Fermi level, and states are counted down to −12 eV. A shell may have gaps between its marks, so its centre is a mean and needn't be a level. Weight in a distant band can pull a mark far out, and the centre too.", "Densities of states are of both spins, and are converged to about 5%, except beside narrow peaks and in dips. Those at the Fermi level are averaged over about 0.1 eV, so beside a steep edge they take in its tail.", "The rest of the states lies in shells that aren't named, such as most elements' outer s, or in no orbital, as between the atoms. Most metals' empty p shells aren't projected on, so their neighbours' counts and shares take in part of that weight.", "The empty d shell of Sr is projected on for the shares, and not for the counts.", "The d shell of Sr is wide enough to take in part of the neighbours' states, so its weight at the Fermi level can be too high.", "The remaining notes are on the crystal's structure and ground state.", "r²SCAN can give a metal moments that are too large, or that the real one lacks, and can choose the wrong order."], "caution": "The crystal's structure or ground state is in some doubt; see the notes after the results.", "values": {"filled_shells": {"Rh 4d": {"electrons_per_atom": 7.4, "centre_eV": -3.91, "lower_mark_eV": -5.5, "upper_mark_eV": -0.5}, "N 2p": {"electrons_per_atom": 4.4, "centre_eV": -3.1, "lower_mark_eV": -5.2, "upper_mark_eV": -0.9}}, "states_at_the_fermi_level_per_eV_per_atom": 0.45, "mean_states_per_eV_per_atom_in_ranges_from_the_fermi_level": {"−1.5 to 0 eV": 0.38, "−0.3 to 0 eV": 0.59, "0 to 0.3 eV": 0.42, "0 to 1.5 eV": 0.41}, "shares_at_the_fermi_level_percent": {"N 2p": 40, "Rh 4d": 26, "Sr 4d": 26, "the rest": 8}, "states_at_the_fermi_level_per_eV_per_atom_of_its_element": {"Sr 4d": 0.27, "Rh 4d": 0.82, "N 2p": 0.43}}, "structure": {"cell": {"a": 7.675, "c": 5.297}, "sites": [["Sr", "6h", 0.363, 0.0941, 0.25], ["Rh", "2c", "1/3", "2/3", 0.25], ["N", "6h", 0.106, 0.7002, 0.25]], "relaxed_in": "r²SCAN", "starting_structure": "a calculated one from the Materials Project"}, "ground_state": {"method": "r²SCAN", "program": "our DFT code", "energy_above_hull_meV_per_atom": 59, "magnetic_order": "ferromagnetic", "kind_of_order_is_decided_in_this_method": false}, "notes_on_the_results": {"notes": ["Within 1.5 eV of the Fermi level the density of states, per eV and atom and averaged over about 0.1 eV, is highest (0.90) at −0.40 eV. It stays above half of that from −0.83 to +0.03 eV. Unaveraged, it is under 0.002, as in a gap or a very light band, from about −1.91 to −0.91 eV.", "The remaining notes are on the crystal's structure and ground state.", "The magnetic order is undecided, since the lowest states are too close to rank with confidence."]}, "run_times": {"this_property": ["Our DFT code, r²SCAN single point with density of states, 4 runs (14 atoms, 1,300-point k-mesh for the density of states, spin-polarised): from 50 s (252 k-points) to 85 s (640 k-points) on 16 vCPUs (AMD EPYC), summing to 4.5 min.", "Of these, the runs added for the analysis of the shells (methods run: r²SCAN) used 36 vCPU-minutes.", "Of these, the runs added for the analysis of the Fermi level (methods run: r²SCAN) used 35 vCPU-minutes.", "A calculation may also rest on runs that weren't added for it."]}}